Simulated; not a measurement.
{"material": "amorphous Al₀.₅Si₀.₅N₁.₁₇ on GaN", "family": "amorphous insulators on GaN and silicon carbide", "design": {"channel": "GaN", "host": "Si", "guest": "Al", "share": 0.5, "nitrogen": 1}, "what": "one cell of amorphous Al₀.₅Si₀.₅N₁.₁₇", "formula": "Al30N70Si30", "method": "Quenched from the melt with the learned potential PET-MAD, which also gave the vibrations, and relaxed with its cell in r²SCAN (our DFT code). The gap with vibrations is from one snapshot, so its difference from the gap at rest is noisy. A gap is at Γ. It passes over one filled level for every 20 anions, and up to as many empty ones that are spread over fewer than ten atoms. The optical permittivity is from r²SCAN in VASP.", "check_against_measurements": {"summary": "Barriers for holes were compared with 18 photoemission values from three groups, mostly of simple oxides on GaN. A change of insulator within one group's values was 0.63 eV off, against 1.03 eV for predicting no change, but among the metal oxides alone it was hardly better than predicting no change. Barriers for electrons failed the same check (1.6 eV off, no better than no change), and oxynitrides, the interface's own dipole and the other properties are unchecked.", "properties": {"barrier for holes": {"bar": "missed, with an error in a change of 0.63 eV, where 0.5 was allowed and predicting no change gives 1.03", "least_change_taken_as_resolved": "0.65 eV"}}, "failed": {"barrier for electrons": "an error in a change of 1.63 eV, against a bar of 0.50 and 1.60 for predicting no change"}}, "known_limit": "Against 12 measured cases on GaN and SiC, ten of this method's conduction edges were within about 0.8 eV, as often high as low. MgO's was about 3 eV too low, and that of an oxide of Al and Ti 1.5 eV too high. So a change in the barrier for electrons between insulators was no better than predicting none.", "caveats": ["By our own rule, a cell is partly crystallised if its cations' strongest Bragg peak is over half a perfect crystal's. Glassy ones have 0.15 to 0.4 of it, and some lie between.", "The hybrid's gaps of these glasses can miss those of real films by about 2 eV either way. Silica's is 9.9 eV against a measured 8.9 (Afanas'ev and Stesmans, 2000), and MgO's barriers on GaN are 2.3 eV for holes and 0.1 for electrons, against a measured 1.2 and 2.8 (Supardan and colleagues, 2019)."], "quench_ps": 13.8, "partly_crystallised": false, "density_g_cm3": 2.706, "optical_permittivity_zz": 3.779, "gap_ev": {"r2scan": 3.13, "hse06": 3.981, "dielectric_dependent_pbe0": 4.847, "dielectric_dependent_pbe0_with_vibrations": 4.634}, "cations": {"Al": {"anions_around": 3.967, "median_bond_angstrom": 1.901}, "Si": {"anions_around": 3.933, "median_bond_angstrom": 1.747}}, "largest_force_left_ev_angstrom": 0.031, "structure_from_learned_potential": {"lattice_angstrom": [[11.76, 0.0, 0.0], [0.0, 11.76, 0.0], [0.0, 0.0, 11.76]], "sites_fractional": [["N", 0.6584, 0.5398, 0.3795], ["Al", 0.031, 0.1398, 0.0976], ["Al", 0.5565, 0.4747, 0.2764], ["Si", 0.5648, 0.8958, 0.9962], ["N", 0.1724, 0.2023, 0.0701], ["N", 0.1916, 0.4768, 0.0154], ["N", 0.6649, 0.5597, 0.0262], ["N", 0.3388, 0.5506, 0.3846], ["Al", 0.1741, 0.1041, 0.9282], ["N", 0.965, 0.292, 0.055], ["Al", 0.7988, 0.5723, 0.2937], ["N", 0.0489, 0.0158, 0.9928], ["N", 0.7424, 0.5184, 0.7868], ["Si", 0.2392, 0.8905, 0.7133], ["N", 0.3644, 0.2311, 0.7647], ["N", 0.6994, 0.6005, 0.5821], ["Si", 0.228, 0.6198, 0.4588], ["Si", 0.8702, 0.2939, 0.939], ["Al", 0.483, 0.488, 0.7483], ["N", 0.1309, 0.3542, 0.6647], ["N", 0.9829, 0.7343, 0.5698], ["N", 0.044, 0.4653, 0.254], ["Si", 0.5384, 0.6388, 0.0626], ["N", 0.9386, 0.3726, 0.8309], ["N", 0.9411, 0.2002, 0.6701], ["Al", 0.3634, 0.965, 0.8624], ["N", 0.1142, 0.5322, 0.4968], ["N", 0.5363, 0.6376, 0.7631], ["Al", 0.9382, 0.945, 0.9089], ["Si", 0.4702, 0.8151, 0.3744], ["Al", 0.9402, 0.3932, 0.1716], ["Si", 0.6758, 0.4749, 0.9031], ["N", 0.5434, 0.4198, 0.8836], ["Si", 0.405, 0.2109, 0.9007], ["Si", 0.525, 0.3369, 0.0047], ["N", 0.5136, 0.7124, 0.4663], ["Al", 0.8531, 0.6358, 0.5423], ["Al", 0.9168, 0.2471, 0.5202], ["N", 0.8139, 0.7187, 0.2244], ["Al", 0.2432, 0.638, 0.0337], ["N", 0.2787, 0.382, 0.2282], ["N", 0.3585, 0.0879, 0.9611], ["Al", 0.3416, 0.4743, 0.9438], ["Al", 0.2476, 0.3413, 0.7626], ["Si", 0.1473, 0.3772, 0.5263], ["N", 0.9356, 0.6084, 0.8815], ["N", 0.491, 0.1866, 0.583], ["Si", 0.7208, 0.1715, 0.4166], ["N", 0.6413, 0.9738, 0.8953], ["Al", 0.4335, 0.7264, 0.8516], ["N", 0.8363, 0.158, 0.8982], ["N", 0.8659, 0.1549, 0.4068], ["N", 0.872, 0.9783, 0.7552], ["Si", 0.0054, 0.4757, 0.3939], ["N", 0.1648, 0.7417, 0.3964], ["Al", 0.0554, 0.9329, 0.2402], ["Si", 0.639, 0.1709, 0.6023], ["Al", 0.9856, 0.8703, 0.6821], ["Si", 0.044, 0.6012, 0.621], ["Al", 0.1166, 0.3309, 0.99], ["N", 0.3234, 0.4914, 0.7831], ["Si", 0.3991, 0.1245, 0.6719], ["N", 0.3754, 0.3257, 0.9915], ["N", 0.129, 0.8916, 0.6075], ["N", 0.4448, 0.8588, 0.9277], ["N", 0.5551, 0.9218, 0.3618], ["N", 0.0215, 0.3436, 0.4599], ["N", 0.8932, 0.5593, 0.4129], ["N", 0.3588, 0.9927, 0.6947], ["Al", 0.3779, 0.6321, 0.2543], ["Si", 0.072, 0.8176, 0.4833], ["N", 0.9754, 0.8865, 0.3755], ["N", 0.4195, 0.1757, 0.1785], ["Si", 0.8893, 0.5037, 0.7856], ["N", 0.2342, 0.6378, 0.1891], ["Al", 0.2991, 0.2621, 0.1341], ["N", 0.6065, 0.7688, 0.054], ["N", 0.8029, 0.4483, 0.201], ["N", 0.5088, 0.5935, 0.1952], ["N", 0.7527, 0.3708, 0.9751], ["N", 0.5823, 0.3675, 0.1401], ["N", 0.8352, 0.8306, 0.97], ["N", 0.9847, 0.0642, 0.2231], ["N", 0.1664, 0.8673, 0.167], ["N", 0.5524, 0.9926, 0.1072], ["Si", 0.0658, 0.6829, 0.8582], ["N", 0.7586, 0.7503, 0.7637], ["Si", 0.4654, 0.098, 0.0704], ["N", 0.3631, 0.7851, 0.2917], ["Al", 0.442, 0.3241, 0.52], ["Al", 0.1773, 0.4874, 0.1795], ["Si", 0.7093, 0.4339, 0.0991], ["N", 0.9934, 0.8077, 0.8213], ["Al", 0.6711, 0.1264, 0.8869], ["N", 0.7046, 0.2873, 0.5168], ["N", 0.6456, 0.1594, 0.2957], ["N", 0.1335, 0.2484, 0.8514], ["N", 0.5068, 0.4535, 0.5888], ["N", 0.7758, 0.9545, 0.3059], ["Si", 0.2226, 0.7699, 0.2564], ["Al", 0.6196, 0.01, 0.2487], ["Al", 0.1484, 0.8813, 0.9965], ["N", 0.2996, 0.6252, 0.581], ["Si", 0.2677, 0.6269, 0.7191], ["N", 0.4042, 0.6205, 0.983], ["Al", 0.6581, 0.4467, 0.5209], ["Al", 0.7389, 0.8981, 0.8105], ["Al", 0.6827, 0.9286, 0.4487], ["N", 0.1464, 0.7289, 0.9644], ["N", 0.7533, 0.7759, 0.4493], ["N", 0.307, 0.7614, 0.7595], ["Si", 0.3329, 0.4015, 0.3552], ["Al", 0.7568, 0.7494, 0.0815], ["Si", 0.6748, 0.6369, 0.7248], ["N", 0.1243, 0.618, 0.7395], ["Al", 0.4346, 0.5847, 0.5215], ["N", 0.2831, 0.344, 0.482], ["Si", 0.6501, 0.6672, 0.4599], ["Si", 0.8951, 0.0404, 0.3296], ["Si", 0.8318, 0.8171, 0.3279], ["N", 0.5459, 0.1953, 0.9624], ["Al", 0.5305, 0.25, 0.2543], ["Si", 0.8671, 0.736, 0.8628], ["N", 0.6874, 0.0651, 0.5172], ["N", 0.206, 0.9519, 0.8505], ["Si", 0.8409, 0.1268, 0.7512], ["Si", 0.031, 0.2891, 0.748], ["N", 0.4778, 0.3594, 0.3611], ["N", 0.923, 0.5344, 0.6497], ["N", 0.6957, 0.1583, 0.7327]]}, "structure_after_r2scan": {"lattice_angstrom": [[12.04, -0.083, -0.03], [-0.083, 11.435, 0.067], [-0.03, 0.067, 11.735]], "sites_fractional": [["N", 0.6605, 0.5372, 0.3759], ["Al", 0.033, 0.1415, 0.0982], ["Al", 0.5553, 0.4762, 0.2755], ["Si", 0.5654, 0.8978, 0.9922], ["N", 0.1739, 0.2009, 0.0703], ["N", 0.194, 0.4776, 0.0162], ["N", 0.6696, 0.5611, 0.0314], ["N", 0.3356, 0.5531, 0.3864], ["Al", 0.1726, 0.1045, 0.9306], ["N", 0.969, 0.2931, 0.0534], ["Al", 0.8005, 0.5664, 0.295], ["N", 0.044, 0.0165, 0.9936], ["N", 0.7436, 0.5151, 0.7873], ["Si", 0.2347, 0.8925, 0.7176], ["N", 0.3636, 0.233, 0.7669], ["N", 0.7005, 0.5969, 0.5805], ["Si", 0.2281, 0.6237, 0.4607], ["Si", 0.8722, 0.2909, 0.9406], ["Al", 0.4833, 0.4889, 0.7498], ["N", 0.1322, 0.3528, 0.6633], ["N", 0.9817, 0.7343, 0.569], ["N", 0.0452, 0.4704, 0.2507], ["Si", 0.5364, 0.639, 0.0626], ["N", 0.938, 0.3679, 0.8299], ["N", 0.9431, 0.199, 0.6691], ["Al", 0.3565, 0.9631, 0.868], ["N", 0.1147, 0.5336, 0.4969], ["N", 0.5406, 0.642, 0.7608], ["Al", 0.9314, 0.9525, 0.9091], ["Si", 0.4736, 0.8164, 0.3711], ["Al", 0.9426, 0.3942, 0.1702], ["Si", 0.6794, 0.4744, 0.9058], ["N", 0.5481, 0.4229, 0.8853], ["Si", 0.4052, 0.2117, 0.9026], ["Si", 0.5241, 0.3398, 0.0068], ["N", 0.517, 0.7098, 0.4629], ["Al", 0.8533, 0.6311, 0.5411], ["Al", 0.9362, 0.2374, 0.5167], ["N", 0.8127, 0.7154, 0.2208], ["Al", 0.2466, 0.6427, 0.0332], ["N", 0.276, 0.3803, 0.2305], ["N", 0.3573, 0.0875, 0.9659], ["Al", 0.3377, 0.4757, 0.9446], ["Al", 0.2466, 0.3401, 0.7618], ["Si", 0.1521, 0.3757, 0.5251], ["N", 0.9359, 0.6048, 0.8807], ["N", 0.491, 0.1819, 0.5874], ["Si", 0.7195, 0.1749, 0.4186], ["N", 0.6415, 0.9732, 0.8905], ["Al", 0.4359, 0.7274, 0.848], ["N", 0.8358, 0.1519, 0.8989], ["N", 0.8623, 0.1581, 0.4081], ["N", 0.8703, 0.9777, 0.752], ["Si", 0.0093, 0.4762, 0.3915], ["N", 0.1644, 0.7481, 0.398], ["Al", 0.0526, 0.935, 0.241], ["Si", 0.6368, 0.1706, 0.6025], ["Al", 0.9834, 0.8729, 0.6828], ["Si", 0.0424, 0.5991, 0.621], ["Al", 0.1179, 0.3324, 0.9902], ["N", 0.3239, 0.4913, 0.7836], ["Si", 0.3965, 0.124, 0.6745], ["N", 0.3785, 0.3282, 0.9941], ["N", 0.1257, 0.8949, 0.6107], ["N", 0.4465, 0.8607, 0.9262], ["N", 0.5618, 0.9217, 0.3562], ["N", 0.0334, 0.338, 0.4527], ["N", 0.8959, 0.5545, 0.4123], ["N", 0.351, 0.9913, 0.6975], ["Al", 0.3754, 0.6356, 0.255], ["Si", 0.0701, 0.8212, 0.4843], ["N", 0.9716, 0.8882, 0.3749], ["N", 0.4192, 0.1735, 0.1806], ["Si", 0.8874, 0.5002, 0.7844], ["N", 0.2369, 0.6427, 0.1888], ["Al", 0.2998, 0.2598, 0.1349], ["N", 0.6069, 0.769, 0.0503], ["N", 0.8068, 0.4396, 0.2029], ["N", 0.5023, 0.5961, 0.1957], ["N", 0.7558, 0.3673, 0.9777], ["N", 0.5832, 0.3679, 0.1422], ["N", 0.8298, 0.8293, 0.9645], ["N", 0.9866, 0.0716, 0.2272], ["N", 0.1634, 0.8734, 0.1682], ["N", 0.5561, 0.9938, 0.1052], ["Si", 0.0645, 0.6813, 0.8587], ["N", 0.7637, 0.7484, 0.7593], ["Si", 0.4652, 0.0966, 0.0719], ["N", 0.361, 0.7925, 0.2966], ["Al", 0.4427, 0.3219, 0.521], ["Al", 0.1782, 0.4883, 0.18], ["Si", 0.7125, 0.4282, 0.1026], ["N", 0.9937, 0.8095, 0.8231], ["Al", 0.6702, 0.1289, 0.8849], ["N", 0.6898, 0.2883, 0.5142], ["N", 0.6478, 0.1629, 0.2953], ["N", 0.1336, 0.2498, 0.8517], ["N", 0.504, 0.455, 0.5897], ["N", 0.7771, 0.9567, 0.3005], ["Si", 0.2234, 0.7764, 0.2584], ["Al", 0.627, 0.0116, 0.2437], ["Al", 0.1391, 0.8814, 0.9979], ["N", 0.2996, 0.6273, 0.5828], ["Si", 0.2643, 0.626, 0.7206], ["N", 0.4051, 0.6211, 0.982], ["Al", 0.6519, 0.4456, 0.5209], ["Al", 0.7406, 0.8948, 0.8146], ["Al", 0.685, 0.9272, 0.4456], ["N", 0.1435, 0.7264, 0.9661], ["N", 0.7545, 0.7746, 0.4457], ["N", 0.3042, 0.7618, 0.7635], ["Si", 0.3324, 0.4006, 0.3563], ["Al", 0.7526, 0.7387, 0.076], ["Si", 0.6768, 0.6354, 0.7229], ["N", 0.1231, 0.6165, 0.7392], ["Al", 0.431, 0.586, 0.5225], ["N", 0.2854, 0.3408, 0.485], ["Si", 0.6513, 0.6654, 0.4571], ["Si", 0.8939, 0.0435, 0.3282], ["Si", 0.8307, 0.8159, 0.3238], ["N", 0.5438, 0.1958, 0.9615], ["Al", 0.5287, 0.2473, 0.2575], ["Si", 0.8696, 0.7348, 0.8598], ["N", 0.6873, 0.0628, 0.5194], ["N", 0.2031, 0.9538, 0.8556], ["Si", 0.8388, 0.1278, 0.7489], ["Si", 0.0322, 0.289, 0.748], ["N", 0.4736, 0.3595, 0.3611], ["N", 0.9232, 0.5292, 0.6485], ["N", 0.6983, 0.1651, 0.7321]]}, "run_times": ["r²SCAN and HSE06 on the channel's crystal in our DFT code (4 atoms): 11 s on 16 vCPUs (Intel Xeon).", "melt, quench and vibrations of the glass with PET-MAD, 6 runs (130 atoms): 1,259 to 3,785 s each on 4 vCPUs (AMD EPYC, Intel Xeon).", "r²SCAN relaxation of the glass in our DFT code, 5 runs (130 atoms): 117 to 394 s each on 16 vCPUs (AMD EPYC, Intel Xeon).", "levels of the glass in our DFT code, once with HSE06 and twice with dielectric-dependent PBE0, 5 runs (130 atoms): 137 to 277 s each on 16 vCPUs (AMD EPYC, Intel Xeon).", "r²SCAN relaxation of the glass in our DFT code, with no result: 255 s on 16 vCPUs (Intel Xeon).", "melt and quench of the insulator on the channel with PET-MAD, 10 runs (317 atoms): 1,674 to 2,079 s each on 16 vCPUs (AMD EPYC).", "r²SCAN relaxation of the stack in our DFT code, 10 runs (407 atoms): 383 to 611 s each on 16 vCPUs (AMD EPYC, Intel Xeon)."]}